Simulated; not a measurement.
{"step": "Ir(CH2CHCH2)(CO)3* + O* → Ir(CH2CHCH2)(CO)2* + CO2*", "face": "Ir(100)", "about": "Part of a network of reactions for the thermal atomic layer deposition of Ir on itself. The slab was cut from the crystal at rev-vdW-DF2's lattice (a = 3.859 Å), and is 7.7 Å thick, with its lowest 60% of atoms held. In rev-vdW-DF2 its surface energy is 22% above that of the lowest face that was tried, (111). In rev-vdW-DF2's tests of this slab with Cl, CO and an adatom, a finer k-mesh than the energies' moved an energy of adsorption by up to 0.009 eV (0.5%), a wider cell (where the site was the same) by 0.02 eV (0.9%), and more held layers by 0.06 eV (3.3%), where the percentages are of those energies' mean size. This face is as it was cut. A real clean Ir(100) takes on a denser, nearly hexagonal top layer, which many adsorbates undo, and which wasn't calculated.", "method": "Plane-wave PAW DFT in our DFT code. rev-vdW-DF2 made the structures and vibrations, from starts that learned potentials proposed, and r²SCAN+rVV10, optB88-vdW and RPBE are single points on those structures. optB88-vdW is close kin to rev-vdW-DF2, so their agreement shows little, and RPBE has no dispersion, so it binds large fragments too weakly. A star marks what is adsorbed. Each fragment is alone in its cell on a clean face, where a film that grows is crowded and rough. Energies are electronic, with no zero-point energy unless they say so. The slab is Ir125, with its lowest 75 atoms held, in a cell of 1.86 nm² by 25 Å, with a dipole correction. Its k-mesh is 2×2 shifted for structures and 3×3 shifted for energies, which are extrapolated from a Gaussian smearing of 0.2 eV. Each energy had a search for lower electronic states. rev-vdW-DF2's also tested for a magnet, and the other methods have spin only where it found one. Wavenumbers are with the slab held still, so by the reduced mass the stretch of a bond to one of its atoms is too low, by up to about half where that atom is much the lighter. Reactants and products are each at their lowest found, and apart, from runs that aren't among those timed here. For a metal complex that any cycle doses, a whole silane, H2, O2, O3 and N2O, that is only among the forms in which it lands from the gas. Atoms count as bonded within 1.22 times the sum of their covalent radii plus 0.1 Å, and hollows of different stacking aren't told apart.", "search": "The learned potential PET-MAD began 18 scans and 40 guesses with the bonds half made, and refined the lowest, which it also tried at 24 other places. Another learned potential climbed from 32 copies of the lowest tops. DFT tried 1 of the lowest paths, and a lower one may exist. Moves between sites and conformers are taken to be faster than the step. One calculator jumped between all these structures, which is the likely cause of any warning on its trajectory's energy.", "known_errors": ["Against 15 barriers of small molecules on Ru, Rh, Ir and NiAl, derived from measurements (three are those of functionals that match molecular beams, one of them RPBE), the mean absolute error was 0.41 eV (46% of the mean size) in rev-vdW-DF2, 0.50 (55%) in r²SCAN+rVV10, 0.35 (39%) in optB88-vdW and 0.16 (18%) in RPBE. On average rev-vdW-DF2 put the 7 from the gas 0.56 eV (77%) too low, the 5 splittings on the surface 0.29 eV (31%) too low and the 3 recombinations 0.28 eV (22%) too high. In rev-vdW-DF2, 29 differences between them of over 0.2 eV (0.87 on average) were 58% off, and 86% had the right sign. So rev-vdW-DF2 missed our pass mark (0.2 eV and 25%, with differences under 50% off and 85% right in sign). RPBE met it. Trends between faces are barely tested. No measured case had a halogen, a precursor or a large ligand, or was on Mo or a silicide.", "In all 26 whole reactions that were checked against tabulated enthalpies (of metal halides, carbonyls and RuO₄), all four methods put the way from the gaseous precursor to the film too far uphill, by a mean 1.6 to 1.9 eV a molecule (47% to 57% of the mean size). Their spread doesn't show this error, and how it's shared among the steps is unknown.", "A random 162 steps were searched again on PET-MAD alone, about three times as hard and from another seed. In rev-vdW-DF2 its top was over 0.1 eV lower (about 14% of a typical barrier) in 24, and that much higher in 11. Only 10 of the lower ones were converged saddles that lead to the products, and those were at most 0.5 eV lower.", "As a test of the program alone, VASP made r²SCAN+rVV10 single points on the same structures for 1099 steps of smaller fragments without spin. Its barriers differed from our DFT code's by a mean 0.004 eV (0.6% of their mean size), and by at most 0.03."], "outcome": "On the lowest proposed path DFT couldn't converge this step's saddle, so the barrier is only an estimate, which may be too high or too low. The top is no stationary point: DFT relaxed it with its reacting coordinates held where PET-MAD's path was highest, and with springs on any other bond within the adsorbate that was about to part. ", "reaction_energy_eV": {"rev-vdW-DF2": 0.46, "r²SCAN+rVV10": 0.39, "optB88-vdW": 0.52, "RPBE": 0.55, "range": "0.16 eV, 33% of their mean size (0.13 eV without RPBE)", "signs": "agree"}, "in_rev-vdW-DF2": {"apart": {"Ir(CH2CHCH2)(CO)3*": "Ir to 4 Ir; C to 1 Ir (×4)", "O*": "O to 2 Ir", "Ir(CH2CHCH2)(CO)2*": "Ir to 4 Ir; C to 1 Ir (×3)", "CO2*": "O to 1 Ir; C to 2 Ir; O to 2 Ir"}, "at_the_top": {"bonds_to_the_slab_Å": {"Ir1–Ir(s)": [2.69, 2.73, 2.75, 2.78], "C2–Ir(s)": [2.12], "C5–Ir(s)": [2.34], "C10–Ir(s)": [2.03, 2.4], "C12–Ir(s)": [2.06], "O16–Ir(s)": [2.06, 2.06]}, "own_bonds_Å": {"C2–C5": 1.48, "Ir1–C7": 2.15, "C5–C7": 1.47, "C10–O11": 1.19, "Ir1–C12": 1.98, "C12–O13": 1.18, "Ir1–C14": 1.87, "C14–O15": 1.15, "C10–O16": 1.66}, "bader_charge_e": -0.84, "bader_charges_e": {"Ir1": 0.41, "C2": -0.12, "C5": -0.08, "C7": -0.1, "C10": 1.03, "O11": -1.09, "C12": 0.83, "O13": -1.08, "C14": 0.97, "O15": -1.08, "O16": -0.78}, "work_function_eV": {"clean": 5.81, "with_it": 5.81}, "d_band_centre_of_the_bonded_atoms_when_clean_eV": -2.03, "largest_move_of_a_slab_atom_Å": 0.16, "wavenumbers_cm-1": "365i 42 55 62 74 81 103 118 131 151 172 179 219 278 284 314 370 372 406 414 421 439 480 485 496 514 557 623 656 749 864 920 980 1022 1044 1120 1168 1298 1376 1425 1736 1790 2005 2930 2960 2977 2998 3048", "structure_Å": "Ir1 0.00 0.00 1.98; C2 -3.58 -1.39 2.12; H3 -4.29 -2.11 2.56; H4 -3.78 -0.37 2.49; C5 -2.17 -1.80 2.28; H6 -2.03 -2.89 2.25; C7 -1.30 -1.13 3.26; H8 -1.82 -0.42 3.92; H9 -0.67 -1.82 3.83; C10 1.16 -2.67 1.80; O11 1.59 -2.71 2.90; C12 -1.23 1.54 2.13; O13 -1.72 2.24 2.95; C14 1.16 0.41 3.39; O15 1.88 0.68 4.25; O16 0.15 -3.95 1.51; Ir(s) -1.36 -1.46 0.12; Ir(s) -1.33 1.35 0.08; Ir(s) 1.45 -1.51 0.15; Ir(s) 1.48 1.26 0.02; Ir(s) -4.02 -1.46 0.04; Ir(s) 1.57 -4.28 0.06; Ir(s) -1.32 -4.19 0.07"}}, "notes": ["Whatever has over nine atoms other than H is in a wider cell than the rest. Each energy is taken against its own cell's clean slab."], "run_times": ["a search for a fragment's poses with the learned potential PET-MAD (140 atoms): 1,876 s on 16 vCPUs (AMD EPYC).", "a search for a step's saddles with the learned potential PET-MAD (141 atoms): 2,307 s on 16 vCPUs (AMD EPYC).", "rev-vdW-DF2 search for a saddle and its ends in our DFT code, with the learned potential PET-MAD choosing the steps (141 atoms): 1,980 s on 16 vCPUs (AMD EPYC).", "rev-vdW-DF2 relaxation of a slab in our DFT code (125 atoms): 186 s on 16 vCPUs (Intel Xeon).", "a run of our DFT code that needed more memory, 2 runs (125 to 141 atoms): 361 to 450 s each on 16 vCPUs (AMD EPYC, Intel Xeon).", "rev-vdW-DF2 single point on a slab in our DFT code, with a search for lower electronic states, 2 runs (125 to 141 atoms): 545 to 863 s each on 32 vCPUs (AMD EPYC, Intel Xeon).", "r²SCAN+rVV10 single point on a slab in our DFT code, with a search for lower electronic states, 2 runs (125 to 141 atoms): 405 to 1,345 s each on 16 vCPUs (AMD EPYC, Intel Xeon).", "optB88-vdW single point on a slab in our DFT code, with a search for lower electronic states, 2 runs (125 to 141 atoms): 155 to 231 s each on 16 vCPUs (AMD EPYC).", "RPBE single point on a slab in our DFT code, with a search for lower electronic states, 2 runs (125 to 141 atoms): 162 to 231 s each on 16 vCPUs (AMD EPYC, Intel Xeon).", "rev-vdW-DF2 single point on a slab in our DFT code, with a search for lower electronic states (125 atoms): 291 s on 16 vCPUs (Intel Xeon).", "searches for saddles and their ends with a learned potential, and not DFT (141 atoms): 20 s on one shared H100.", "rev-vdW-DF2 force constants of an adsorbate by finite differences in our DFT code, 3 runs (141 atoms): 1,648 to 3,911 s each on 16 vCPUs (AMD EPYC, Intel Xeon)."]}